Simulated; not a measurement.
{"material": "TiCo₂Ga on ZnO(0001)", "family": "contacts to zinc oxide and gallium oxide", "design": {"semiconductor": "ZnO", "face": "(0001)", "contact": "TiCo2Ga"}, "name": "TiCo₂Ga on ZnO(0001)", "semiconductor": "ZnO", "semiconductor_face": "(0001)", "contact": "TiCo2Ga", "contact_structure": "relaxed from COD 1525031", "contact_space_group": "Fm-3m", "spin": "collinear, started from parallel moments", "terminating_element": null, "segregated_element": null, "method": "Periodic cells of alternating semiconductor and contact, each with two interfaces and its own orientation of the contact, which takes the strain. The learned potential PET-MAD chose each cell's endings and arrangement. Our DFT code then relaxed all but the semiconductor's middle in r²SCAN (PAW, 480 eV). That build's own runs of the bulk crystals set its energies and levels against tables of the crystals' lattices, energies of formation and HSE06 band edges. Those tables and the comparison with measurements were made beforehand, with older builds of our DFT code. A barrier joins r²SCAN's Fermi level to the bulk's HSE06 band edges through the electrostatic potential in that middle, with spin–orbit coupling in the valence edge. It is the named face's, and the interface energy is the mean of that face's and the opposite one's. The interface energy is against the bulk semiconductor and the strained contact, whose strain energy is r²SCAN's, at the chemical potentials given, which are in the middle of any range that is left free, and against the pure element for any added atoms. What any stress in that crystal adds to their difference is taken out. The comparison with measurements doesn't test that strain energy. The interface energy with no reservoir has each cell at the potentials that favour it least, of those that the two crystals allow. A relaxation has settled once its forces are under 0.12 eV/Å and the next step promises under 0.03 eV, or once they are under 0.35 eV/Å and two steps have gained under 0.03 eV.", "check_against_measurements": {"summary": "This method failed its comparison with measurements on such contacts. Against published electron barriers of 28 contacts on ZnO and β-Ga₂O₃, it was 0.57 eV off (root mean square), and 0.28 eV too low on average. The difference between two contacts was 0.75 eV off, which is worse than the 0.25 eV of predicting none, as it makes barriers vary with the metal far more than measured ones do. Compounds and interface energies are unchecked. That comparison came before the search was made to favour stoichiometric faces, and a rerun of most of its cases was still worse than predicting none. The calculated gaps of ZnO and β-Ga₂O₃ are only 2.50 and 4.19 eV, against a measured 3.35 (as quoted in Allen's thesis, University of Canterbury, 2008) and 4.88 (as quoted by Mock et al., Physical Review B 96, 245205, 2017), so hole barriers are probably too low. So these values are this method's, and aren't known to be a real contact's.", "properties": {}}, "notes": ["on this polar face the barrier is rough, as the potential's slope in the semiconductor's middle is followed in a straight line to the face", "every interface is clean and at 0 K; the search lets the outer 3 to 4 Å of each crystal mix, which for a reactive metal can take up most or all of the contact, as that may be only 11 Å thick", "the search is short and can miss the lowest arrangement, and the barriers have no image lowering or band bending", "the k-mesh is shifted to leave out the zone's centre, so states at a band's very edge aren't sampled; a negative barrier means that the Fermi level lies in the band, and its size is rough", "VASP supplied the band edges' small steps from the k-mesh to the true extrema, and the spin–orbit shift", "in choosing the cells, any more or less O than a stoichiometric face has was priced at whichever end of the semiconductor's range of chemical potentials favours it least", "the search could add or remove outer atoms, so the element that meets the contact needn't be the one that usually ends this face"], "caution": "Some of these results are doubtful; see the notes after them.", "electron_barrier_eV": null, "hole_barrier_eV": null, "hse06_band_gap_eV": 2.5, "interface_energy_J_per_m2": -1.77, "interface_energy_with_no_reservoir_J_per_m2": 1.15, "values_are": "means over the cells", "cells_without_a_result": 0, "barrier_standard_error_eV": null, "barrier_standard_error_is": null, "chemical_potentials_against_the_elements_eV": {"Zn": -1.64, "O": -1.64, "Ti": -0.68, "Co": -0.34, "Ga": -0.68}, "cells": [{"contact_face": "(100)", "contact_strains_percent": [-3.1, -6.8], "area_angstrom2": 45.4, "formula": "Co24Ga14O45Ti18Zn39", "electron_barrier_eV": null, "hole_barrier_eV": null, "interface_energy_J_per_m2": -1.77, "rough_electron_barrier_at_the_opposite_face_eV": null, "depth_of_the_deepest_atom_whose_bonding_differs_from_the_bulks_angstrom": 5.5, "k_mesh": [6, 4, 1], "largest_force_eV_per_angstrom": 0.082, "relaxation_settled": true, "thickest_mixed_layer_angstrom": 2.8, "contact_atoms": 56, "contact_atoms_over_3.6_angstrom_from_the_semiconductors": 32, "structure_from_the_learned_potential": {"lattice_angstrom": [[-0.0, 5.61, 0.0], [-8.097, -2.805, 0.0], [0.103, 0.681, 38.165]], "species": ["Ga", "Ga", "Ti", "Ti", "Ti", "Ga", "Co", "Co", "Co", "Co", "Co", "Co", "Zn", "Ga", "Ga", "Ti", "Ti", "Ti", "O", "O", "O", "O", "Ti", "O", "Zn", "Zn", "Zn", "O", "O", "O", "O", "O", "Zn", "Zn", "Zn", "Zn", "Zn", "O", "O", "O", "O", "O", "Zn", "Zn", "Zn", "Zn", "Zn", "O", "O", "O", "O", "O", "Zn", "Zn", "Zn", "Zn", "Zn", "O", "O", "O", "O", "O", "Zn", "Zn", "Zn", "Zn", "Zn", "O", "O", "O", "O", "O", "Zn", "Zn", "Zn", "Zn", "Zn", "O", "O", "O", "O", "O", "Zn", "Zn", "Zn", "Zn", "Zn", "Zn", "Zn", "O", "Zn", "O", "Zn", "O", "O", "O", "Zn", "Ti", "Ti", "O", "O", "O", "O", "O", "Ti", "Ti", "Ti", "Ga", "Ga", "Ga", "Co", "Co", "Co", "Co", "Co", "Co", "Ga", "Ti", "Ga", "Ti", "Ga", "Ti", "Co", "Co", "Co", "Co", "Co", "Co", "Ga", "Ga", "Ga", "Ti", "Ti", "Ti", "Co", "Co", "Co", "Co", "Co", "Co"], "cartesian_positions_angstrom": [[-1.476, 2.97, -16.007], [-4.189, 0.166, -16.007], [-1.466, 0.166, -16.022], [-6.885, 0.164, -16.022], [-4.191, 2.97, -16.021], [-6.88, 2.972, -15.966], [-2.825, 1.56, -14.433], [-2.836, 4.376, -14.438], [-5.538, 1.536, -14.386], [-0.128, 4.338, -14.383], [-5.54, -1.199, -14.389], [-0.137, 1.596, -14.362], [-1.477, 0.134, -13.03], [-4.214, 2.984, -13.016], [-6.863, 0.174, -12.908], [-4.086, 0.186, -12.842], [-6.968, 2.98, -12.849], [-1.6, 2.946, -12.802], [-7.618, 3.006, -11.104], [-3.654, 0.292, -10.922], [-1.657, 2.566, -10.891], [-6.567, 0.088, -10.865], [-3.262, 1.93, -10.173], [-4.805, 2.85, -10.3], [-8.089, -0.975, -10.126], [-5.015, -0.853, -10.052], [-6.553, 1.843, -10.0], [-3.185, 1.846, -8.304], [-8.082, -0.951, -8.202], [-4.883, -0.883, -8.119], [-1.618, 4.674, -8.151], [-6.495, 1.865, -8.093], [-4.876, 2.835, -7.519], [-1.552, 2.875, -7.531], [-3.181, -0.07, -7.513], [-0.076, 5.594, -7.501], [-6.514, -0.002, -7.436], [-6.485, 0.001, -5.504], [-3.244, 0.01, -5.556], [-4.842, 2.806, -5.575], [0.003, 0.005, -5.534], [-1.625, 2.795, -5.572], [-0.017, 1.864, -4.885], [-4.851, -0.934, -4.893], [-6.473, 1.885, -4.895], [-1.621, 4.67, -4.902], [-3.234, 1.868, -4.894], [-0.0, 1.87, -2.929], [-4.858, -0.935, -2.929], [-6.478, 1.87, -2.929], [-1.619, 4.675, -2.929], [-3.239, 1.87, -2.929], [-6.478, -0.0, -2.296], [-3.239, -0.0, -2.296], [-4.858, 2.805, -2.296], [0.0, 0.0, -2.296], [-1.619, 2.805, -2.296], [-6.478, -0.0, -0.316], [-3.239, -0.0, -0.316], [-4.858, 2.805, -0.316], [0.0, 0.0, -0.316], [-1.619, 2.805, -0.316], [-0.0, 1.87, 0.316], [-4.858, -0.935, 0.316], [-6.478, 1.87, 0.316], [-1.619, 4.675, 0.316], [-3.239, 1.87, 0.316], [-0.0, 1.87, 2.296], [-4.858, -0.935, 2.296], [-6.478, 1.87, 2.296], [-1.619, 4.675, 2.296], [-3.239, 1.87, 2.296], [-6.478, -0.0, 2.929], [-3.239, -0.0, 2.929], [-4.858, 2.805, 2.929], [0.0, 0.0, 2.929], [-1.619, 2.805, 2.929], [-6.462, 0.079, 4.886], [-3.246, 0.037, 4.96], [-4.846, 2.79, 5.008], [-0.009, -0.069, 4.896], [-1.637, 2.766, 4.901], [-0.017, 1.842, 5.473], [-4.877, -0.925, 5.248], [-6.505, 1.905, 5.74], [-1.644, 4.624, 5.513], [-3.196, 1.894, 5.807], [-7.348, -1.16, 7.629], [-2.506, 0.694, 8.01], [-1.792, 4.532, 7.513], [-5.539, 1.883, 8.187], [-4.323, 0.524, 8.906], [-8.027, -3.738, 8.081], [-7.009, -0.001, 9.172], [-4.789, -2.117, 9.019], [-0.641, 0.631, 9.206], [-2.875, 3.099, 8.349], [-5.167, -0.635, 10.004], [-8.358, -0.783, 10.283], [-8.175, 1.086, 11.339], [-6.732, -1.245, 11.304], [-1.977, 2.868, 10.209], [-5.339, 0.993, 11.418], [-3.727, -1.014, 11.426], [-1.853, -1.725, 11.899], [-6.832, 0.742, 12.562], [-3.955, 0.663, 12.645], [-1.336, 0.891, 12.923], [-6.824, -2.008, 13.052], [-4.194, -2.025, 13.101], [-8.113, -0.48, 14.407], [-8.135, -3.442, 14.4], [-5.479, 2.145, 14.394], [-5.44, -0.492, 14.404], [-2.696, 2.289, 14.291], [-2.692, -0.576, 14.396], [-6.786, -1.962, 15.945], [-6.793, 0.844, 15.965], [-4.051, 0.86, 15.896], [-1.38, 0.855, 15.927], [-1.385, 3.645, 15.947], [-4.068, -1.963, 15.955], [-5.417, -0.557, 17.472], [-2.732, 2.245, 17.489], [-8.136, -3.351, 17.497], [-8.139, -0.564, 17.504], [-5.416, 2.249, 17.476], [-2.731, -0.547, 17.472], [-6.774, 0.848, 19.035], [-4.075, -1.956, 19.043], [-1.385, 0.846, 19.05], [-1.384, 3.654, 19.051], [-6.773, -1.96, 19.04], [-4.08, 0.847, 19.045], [-5.433, 2.254, 20.605], [-2.729, -0.556, 20.613], [-8.12, -0.56, 20.597], [-8.12, -3.357, 20.604], [-5.434, -0.561, 20.604], [-2.73, 2.25, 20.616]]}, "structure_relaxed_in_r2scan": {"lattice_angstrom": [[0.0, 5.61, 0.0], [-8.097, -2.805, 0.0], [0.131, 0.724, 38.02]], "species": ["Ga", "Ga", "Ti", "Ti", "Ti", "Ga", "Co", "Co", "Co", "Co", "Co", "Co", "Zn", "Ga", "Ga", "Ti", "Ti", "Ti", "O", "O", "O", "O", "Ti", "O", "Zn", "Zn", "Zn", "O", "O", "O", "O", "O", "Zn", "Zn", "Zn", "Zn", "Zn", "O", "O", "O", "O", "O", "Zn", "Zn", "Zn", "Zn", "Zn", "O", "O", "O", "O", "O", "Zn", "Zn", "Zn", "Zn", "Zn", "O", "O", "O", "O", "O", "Zn", "Zn", "Zn", "Zn", "Zn", "O", "O", "O", "O", "O", "Zn", "Zn", "Zn", "Zn", "Zn", "O", "O", "O", "O", "O", "Zn", "Zn", "Zn", "Zn", "Zn", "Zn", "Zn", "O", "Zn", "O", "Zn", "O", "O", "O", "Zn", "Ti", "Ti", "O", "O", "O", "O", "O", "Ti", "Ti", "Ti", "Ga", "Ga", "Ga", "Co", "Co", "Co", "Co", "Co", "Co", "Ga", "Ti", "Ga", "Ti", "Ga", "Ti", "Co", "Co", "Co", "Co", "Co", "Co", "Ga", "Ga", "Ga", "Ti", "Ti", "Ti", "Co", "Co", "Co", "Co", "Co", "Co"], "cartesian_positions_angstrom": [[-1.496, 2.946, -15.907], [-4.202, 0.142, -15.906], [-1.488, 0.14, -15.924], [-6.901, 0.14, -15.927], [-4.204, 2.949, -15.938], [-6.9, 2.95, -15.875], [-2.839, 1.536, -14.356], [-2.848, 4.352, -14.361], [-5.552, 1.528, -14.338], [-0.139, 4.314, -14.325], [-5.556, -1.234, -14.323], [-0.151, 1.573, -14.301], [-1.484, 0.097, -12.974], [-4.233, 2.961, -12.996], [-6.875, 0.162, -12.878], [-4.116, 0.18, -12.842], [-6.993, 2.97, -12.825], [-1.582, 2.903, -12.793], [-7.634, 3.027, -11.065], [-3.68, 0.276, -10.905], [-1.654, 2.556, -10.864], [-6.587, 0.103, -10.827], [-3.269, 1.919, -10.216], [-4.798, 2.87, -10.335], [-8.09, -0.96, -10.102], [-5.051, -0.85, -10.048], [-6.549, 1.861, -10.012], [-3.192, 1.848, -8.32], [-8.086, -0.95, -8.168], [-4.884, -0.884, -8.109], [-1.62, 4.675, -8.105], [-6.485, 1.87, -8.087], [-4.856, 2.83, -7.535], [-1.574, 2.863, -7.539], [-3.19, -0.047, -7.52], [-0.063, 5.593, -7.497], [-6.513, 0.005, -7.437], [-6.486, 0.002, -5.494], [-3.247, 0.012, -5.547], [-4.839, 2.806, -5.576], [0.006, 0.004, -5.517], [-1.627, 2.794, -5.563], [-0.018, 1.867, -4.89], [-4.851, -0.936, -4.9], [-6.467, 1.888, -4.9], [-1.623, 4.671, -4.913], [-3.234, 1.869, -4.897], [0.0, 1.87, -2.929], [-4.858, -0.935, -2.929], [-6.478, 1.87, -2.929], [-1.619, 4.675, -2.929], [-3.239, 1.87, -2.929], [-6.478, 0.0, -2.296], [-3.239, 0.0, -2.296], [-4.858, 2.805, -2.296], [0.0, 0.0, -2.296], [-1.619, 2.805, -2.296], [-6.478, 0.0, -0.316], [-3.239, 0.0, -0.316], [-4.858, 2.805, -0.316], [0.0, 0.0, -0.316], [-1.619, 2.805, -0.316], [0.0, 1.87, 0.316], [-4.858, -0.935, 0.316], [-6.478, 1.87, 0.316], [-1.619, 4.675, 0.316], [-3.239, 1.87, 0.316], [0.0, 1.87, 2.296], [-4.858, -0.935, 2.296], [-6.478, 1.87, 2.296], [-1.619, 4.675, 2.296], [-3.239, 1.87, 2.296], [-6.478, 0.0, 2.929], [-3.239, 0.0, 2.929], [-4.858, 2.805, 2.929], [0.0, 0.0, 2.929], [-1.619, 2.805, 2.929], [-6.457, 0.096, 4.868], [-3.255, 0.025, 4.947], [-4.836, 2.782, 4.997], [-0.01, -0.072, 4.881], [-1.644, 2.753, 4.88], [-0.008, 1.848, 5.494], [-4.895, -0.93, 5.25], [-6.511, 1.904, 5.748], [-1.64, 4.614, 5.514], [-3.183, 1.883, 5.823], [-7.353, -1.167, 7.656], [-2.438, 0.705, 8.014], [-1.759, 4.522, 7.511], [-5.481, 1.914, 8.156], [-4.269, 0.562, 8.908], [-7.971, -3.778, 8.073], [-7.003, 0.072, 9.138], [-4.788, -2.064, 8.975], [-0.585, 0.704, 9.094], [-2.875, 3.135, 8.394], [-5.142, -0.583, 10.003], [-8.329, -0.731, 10.269], [-8.152, 1.092, 11.311], [-6.723, -1.279, 11.23], [-1.955, 2.886, 10.178], [-5.331, 0.991, 11.384], [-3.72, -0.989, 11.376], [-1.843, -1.638, 11.874], [-6.814, 0.817, 12.57], [-3.946, 0.681, 12.629], [-1.326, 0.902, 12.903], [-6.792, -1.953, 13.017], [-4.16, -2.002, 13.083], [-8.112, -0.436, 14.356], [-8.13, -3.434, 14.337], [-5.469, 2.186, 14.363], [-5.425, -0.467, 14.377], [-2.687, 2.292, 14.286], [-2.678, -0.556, 14.394], [-6.774, -1.939, 15.931], [-6.776, 0.865, 15.951], [-4.048, 0.875, 15.885], [-1.355, 0.868, 15.913], [-1.373, 3.668, 15.935], [-4.064, -1.937, 15.938], [-5.407, -0.539, 17.453], [-2.719, 2.263, 17.459], [-8.12, -3.334, 17.469], [-8.122, -0.543, 17.463], [-5.407, 2.269, 17.45], [-2.716, -0.529, 17.443], [-6.766, 0.865, 19.007], [-4.064, -1.938, 19.012], [-1.369, 0.865, 19.018], [-1.367, 3.672, 19.017], [-6.764, -1.94, 19.017], [-4.068, 0.864, 19.013], [-5.419, 2.268, 20.568], [-2.715, -0.534, 20.57], [-8.111, -0.54, 20.564], [-8.111, -3.339, 20.564], [-5.419, -0.538, 20.563], [-2.714, 2.265, 20.563]]}}], "notes_on_the_results": {"why_null": "Values of electron_barrier_eV, hole_barrier_eV, barrier_standard_error_eV, barrier_standard_error_is and rough_electron_barrier_at_the_opposite_face_eV that aren't known to be sound are left out.", "notes": ["in cell 1 one or more of the contact's atoms have at least four O neighbours, as in their oxide, which the mixed layer's thickness can miss; the barrier is that of this reacted interface", "in cell 1 the two interfaces together hold much more O than the semiconductor's formula gives, as the search could add and remove atoms; a real contact with less O to draw on could have another barrier", "in its cell the two crystals have mixed, so the interface isn't abrupt: the barrier there is that of the mixed layer found, and not of the contact's own crystal and face, and the interface energy includes the heat of that reaction, as far as this thin cell and short search let it go", "the search could add or remove atoms at the chemical potentials given, as if from a reservoir, and the interface energy includes what that gained; had the two crystals been their only source, with pure elements left over, the same cells would give 1.15 J/m², or less if those elements reacted in turn", "the learned potential has no spin; in r²SCAN the moments were started parallel, and some may have turned over; no other start was tried, though another order may lie lower, and the real crystal may be antiferromagnetic or nonmagnetic"]}, "run_times": ["structure search with the learned potential PET-MAD, 2 runs (140 to 192 atoms): 718 to 947 s each on 16 vCPUs (AMD EPYC).", "r²SCAN relaxation in our DFT code (140 atoms): 5,015 s on 16 vCPUs (AMD EPYC).", "r²SCAN relaxation of a contact's cell in our DFT code (140 atoms): 462 s on 32 vCPUs (AMD EPYC).", "r²SCAN single point of a contact's cell in our DFT code (140 atoms): 772 s on 60 vCPUs (AMD EPYC).", "r²SCAN single point of the bulk semiconductor in our DFT code (4 atoms): 3 s on 16 vCPUs (AMD EPYC).", "r²SCAN single points of the bulk references in our DFT code, 7 runs (2 to 4 atoms): 3 to 31 s each on 8 vCPUs (AMD EPYC, Intel Xeon).", "r²SCAN relaxation of the bulk contact, strained and unstrained, in our DFT code (4 atoms): 196 s on 4 vCPUs (AMD EPYC)."]}